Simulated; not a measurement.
{"film": "amorphous In–Ga–Zn oxide (In:Ga:Zn = 2:2:1)", "defect": "an added H₂ molecule", "series": "H₂ molecules in amorphous In–Ga–Zn oxide (In:Ga:Zn = 2:2:1), from site to site", "method": "Plane-wave PAW DFT in our DFT code, at the one k-point (¼, ¼, ¼) and at the film's own fixed lattice. r²SCAN found the structures, with the middle of a smooth cutoff at 330 eV in the searches and then at 540 eV. HSE06, DD-PBE0 and HISS are single points at those structures, at 510 eV. DD-PBE0 has 1/ε∞ = 0.278 of exact exchange, by the film's calculated ε∞, and HISS is a double range-separated hybrid. An even number of electrons was relaxed without spin, and then tested for a lower magnetic state in r²SCAN, but in the hybrids only at saddles with a narrow gap. \"HSE06, relaxed\" is no single point, but has each structure converged again in HSE06. At each charge DFT relaxed starting structures about the site, and for a full shell that stayed there a learned potential proposed more. The lowest form at the site was taken, which needn't be the lowest in the cell. Where hops were searched, it then settled, step by step, into any lower minimum that it reaches with its electrons kept, either over less than 0.2 eV or, if that minimum is no hop away, by a way no higher than its lowest hop. Values are for the settled form unless they say otherwise. Only intact H₂ was searched, and a split pair may lie lower. Its turning is treated as a harmonic vibration, which is crude in a wide void. A formation energy has the Fermi level at the conduction edge, counts O from ½O₂ and H from ½H₂ at rest, and has Kumagai and Oba's correction for a charge's images. A level (q/q′) is the Fermi level at which those charges tie. Levels are counted from the same method's conduction edge in the perfect cell, with its atoms at rest, so a negative one is in the gap and a positive one in the band. That edge is at Γ, from a 2×2×2 mesh. Electrons that spread over more than a quarter of the atoms are the band's, and give no value. Atoms' shares and charges, lengths and harmonic wavenumbers are r²SCAN's. A free energy adds the ideal gas and three modes for each atom that comes or goes, and no other change in the film's vibrations or edges. To see whether the glass itself had relaxed, each full shell's form was undone, with any missing O put back in the best of up to 25 holes. A form one hop away wasn't, and may include such a gain. It's the end of one of the lowest few hops, and others may end lower. In, Ga and Zn count as bonded to O within 2.65, 2.35 and 2.5 Å, and to H within 2.45, 2.2 and 2.25. A bond to O is broken or made if it passes that by 0.15 Å on both sides. Coordinates are in Å from the O, the vacant site, the H or the middle of two H.", "film's_making": "The film is modelled by 8 cubic, periodic and stoichiometric cells of 168 atoms, with no surface and no hydrogen of their own. A learned potential cooled each from a melt, at 10 K/ps from 1,900 to 700 K, at no pressure. r²SCAN relaxed the cells to zero pressure, though a cube keeps a shear stress of about 1 GPa, and aged them: it put a vacancy (neutral, and +2) or a proton at each O, or a hydride beside each metal atom, relaxed, undid that and relaxed again, and kept any form that was over 0.04 eV lower with no O–O or metal–metal bond. A wider search can still find lower ones. A sputtered or ALD film isn't made so, and its structure may differ.", "known_errors": "At 34 sites r²SCAN's search was repeated with twice the effort and another seed. Of their 60 forms, 49 kept their energy within 0.05 eV. Seven came out lower, by up to 0.4 eV (about 30% of r²SCAN's gap), and four higher, by up to 0.75. Forms in five compositions were relaxed again in cells eight times as large, in r²SCAN at the lower cutoff and with no new search. Some bare vacancies then gave their electrons to the band, and fell by 0.4 to 1.5 eV (30% of r²SCAN's gap or more), so the small cell can hold forms that a film wouldn't. They were all three neutral ones whose filled level lay within 0.3 eV of the conduction edge, three of 13 from there to 0.7, and seven of nine at +1 within 0.6, but none of 13 deeper forms. With electrons kept at the defect, 39 levels moved by 0.05 eV (root mean square; 4% of that gap), and 81 formation energies by 0.06, but 20 others, in which more than five atoms move over 0.5 Å, by 0.18 (15%). At the same structures, 16 r²SCAN levels differed in VASP by 0.04 eV, and 40 formation energies by 0.07 (root mean squares; 3 and 5% of the gap). From each method's conduction edge, 29 levels lay on average 0.57 eV higher in r²SCAN than in the RPA with G₀W₀'s edge, and 0.40 higher in HSE06 (19 and 14% of G₀W₀'s gap). DD-PBE0's and HISS's differed from the RPA's by 2 and 5% of it (root mean squares), though their gaps are 17% wider.", "lab_check": "We found no measured energy of H₂ in such a film, so that is unchecked. In crystalline ZnO, r²SCAN's harmonic H–H stretch was 1.4% under the one that measured lines imply.", "cell": {"atoms": "In28 Ga28 Zn14 O98", "side_Å": 12.92, "film's_density_g/cm³": 5.88}, "site": "cell 1, site 76, an O that was chosen beside its cell's widest void", "cell's_gap_eV": {"r²SCAN": 1.49, "HSE06": 2.59, "DD-PBE0": 3.56, "HISS": 3.53, "HSE06, relaxed": 2.65}, "charges": [{"charge": "0", "starting_structures": "33, of which 4 went to another place or bonding", "hydrogen_is": "H₂", "hydrogen": [{"nearest_O_Å": 2.565, "other_H_Å": 0.748, "Bader_charge_e": -0.01}, {"nearest_O_Å": 2.569, "other_H_Å": 0.748, "Bader_charge_e": 0.0}], "from_the_chosen_site_Å": 2.63, "film's_change": {"furthest_move": "O by 0.08 Å"}, "atoms_within_3.5_Å_xyz": "H 0.21 -0.14 -0.28; H -0.21 0.14 0.28; Ga -0.21 2.26 -1.23; Zn 0.92 0.46 2.44; O -0.37 -2.64 -0.45; O -1.91 1.74 -0.80; Ga 1.02 -2.41 0.78; O 0.73 -1.47 2.33; O 0.74 2.77 0.26; O 0.92 1.38 -2.36; Ga -2.60 0.12 -1.30; O -0.53 1.63 2.50; O 2.36 -1.94 -0.37; O -1.59 -0.79 -2.55; O -3.10 -0.95 0.14; O 2.70 0.87 1.94; In 2.69 2.20 0.13", "H's_wavenumbers_cm⁻¹": [4304, 564, 499, 400, 279, 178], "formation_energy_eV": {"r²SCAN": 0.1, "HSE06": 0.22, "DD-PBE0": 0.21, "HISS": 0.16, "HSE06, relaxed": 0.22}, "to_add_for_a_free_energy_eV": {"for its H, against 0.05 bar of H₂": {"100 °C": 0.57, "250 °C": 0.77, "400 °C": 0.97}}}], "note_on_the_runs": "A run of rough relaxations has up to four, with the time of all and the steps of the longest.", "run_times": ["rough r²SCAN relaxations of a search, in our DFT code, 10 runs (168 to 170 atoms): 41 to 445 s each on 8 vCPUs (AMD EPYC).", "relaxations with a learned potential, and not DFT (170 atoms): 6 s on one shared H100.", "r²SCAN relaxation and single point, in our DFT code (170 atoms): 323 s on 8 vCPUs (AMD EPYC).", "single points in HSE06, DD-PBE0, HISS, with the search for lower states, in our DFT code, 2 runs (168 to 170 atoms): 48 to 79 s each on one H200.", "HSE06 relaxation and single point, in our DFT code, 2 runs (168 to 170 atoms): 25 to 33 s each on one H200.", "r²SCAN force constants by finite differences, in our DFT code (170 atoms): 405 s on 8 vCPUs (AMD EPYC).", "the molecule H₂ in each method, in our DFT code (2 atoms): 50 s on one H200.", "rough r²SCAN relaxations of a search, in our DFT code (168 atoms): 8 s on one H200.", "r²SCAN relaxation and single point, in our DFT code (168 atoms): 14 s on one H100.", "single points in r²SCAN, HSE06, DD-PBE0, HISS, with the search for lower states, in our DFT code (168 atoms): 119 s on one H200.", "single points in HSE06, with the search for lower states, in our DFT code (168 atoms): 37 s on one H200."]}